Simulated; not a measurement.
{"defect": "a vacancy of O", "place": "2.0 Å from the electrode's outer plane at interface 1", "stack": "monoclinic HfO₂(001) between TaN(001) electrodes", "series": ["A vacancy of O (3-fold in the interior), in a stack of monoclinic HfO₂(001) between TaN(001) electrodes, by its depth", "A vacancy of O at the interface, for monoclinic HfO₂ between electrodes, by the electrode", "A vacancy of O (4-fold in the interior), in a stack of monoclinic HfO₂(001) between TaN(001) electrodes, by its depth"], "model": "The clean cell has 310 atoms and an area of 132 Å², with sides of 11.5 and 11.6 Å. It repeats the electrode and the oxide with no vacuum, so it's a shorted capacitor with two interfaces, whose outer planes of metal are 19.0 Å apart. The electrode is 5 atomic planes of stoichiometric rock-salt TaN(001). It's strained by +3.4% and +2.0% in the plane, to fit the oxide, which has r²SCAN's lattice. The oxide has its exact formula, with no further oxygen for the electrode. From interface 1 to 2, its planes of 10 cations have 12, 18, 20, 20, 20, 19 and 11 O atoms before, between and after them. The electrode has drawn O outwards, so that the oxide's outer layers are rebuilt and have O vacancies of their own. The learned potential PET-MAD annealed its faces from 2200 K, with springs that kept the electrode whole and the layers from mixing. r²SCAN took the lowest of 2 such stacks, tried 28 local disturbances on it (none of the last round lowered it by over 0.06 eV), and relaxed its atoms and period. It is one model, and a real interface has many structures. ", "method": "Plane-wave PAW DFT, with waves that fade out about a cutoff of 510 eV and end at 561, a shifted 2×2×1 k-mesh and 0.2 eV of Gaussian smearing, extrapolated to none. The meta-GGA r²SCAN relaxed all the atoms. The screened hybrid HSE06, the meta-GGA LAK and the GGA PBEsol are single points on its structures. Each functional's last run had a search for lower electronic states, and a free spin unless a note says otherwise. A hybrid gives the oxide the widest gap of these, and is the least suited to the metal. The learned potential PET-MAD relaxed 8 starts at this site. r²SCAN relaxed 2 of the resulting forms. Before r²SCAN's lowest form was chosen, another learned potential relaxed 64 distortions of the best so far, and r²SCAN relaxed 3 of the new forms that it gave. The lattice is the clean stack's. Every formation energy includes r²SCAN's step to a 4×4×1 mesh, which is −0.03 eV. The oxide's band edges are its bulk's in the same functional, lined up by the potential at its inner atoms. The cell is neutral, so any charge on the defect comes from the electrodes, whose Fermi level sets it. Every value is for this cell's 7.5 × 10¹³ defects per cm², with no correction to a lone defect. Inside the oxide that density favours smaller charges, lowers a positive defect's levels and raises a negative one's. No value has vibrations or temperature.", "known_errors": "Against 10 measured barriers for electrons, in stacks with stoichiometric interfaces, HSE06 was 1.34 eV off on average (42% of their size), mostly too low. That failed our check, as it did no better between like cases than predicting no change. Against 8 measured barriers for electrons, in stacks with oxidised interfaces, HSE06 was 0.80 eV off on average (25% of their size), mostly too low. That failed our check, as it did no better between like cases than predicting no change. A defect's shift of the barrier had the measured sign in 9 of 9 cases in HSE06, as a median over sites, though 7 of those medians were under 0.1 eV. No formation energy or size of a shift was checked. Where this model's barriers differ from a real gate's, a defect inside the oxide can take another charge there, and its energy differs by about its charge times that. In r²SCAN, doubling the cell's area (at one k-point) lowered the formation energies of charged defects inside the oxide by 0.07 to 0.21 eV in HfO₂ (four cases, averaging 3.5% of their mean size) and by 0.4 to 0.5 eV in SiO₂ (three, 23%). It moved two in amorphous Al₂O₃ by −0.1 and +0.7 eV, the second of which had rebuilt the small cell's glass, and two at an interface by up to 0.06 eV. A harder search, from other random starts, agreed within 0.02 eV in 22 of 23 sampled cases, and lowered one O vacancy in a glass by 1.4 eV (23%). Both used only PET-MAD. Further starts from another learned potential lowered 5 of 50 cases by over 0.1 eV, by a median of 0.4 eV (19%) and up to 4.8, and the method says whether this case had those. No search annealed, so a lower form can still be missed, above all in a glass.", "notes": ["In r²SCAN N121 has left its own site and taken the O's, so the values include that move, and the vacancy is no longer at the place given.", "The clean oxide has filled states of its own in its gap, 0.5 eV under the Fermi level in r²SCAN.", "In HSE06 and LAK the program warned that some Bader basins are unstable, as they can be in a metal, so those atoms' charges are less sure."], "conventions": "A formation energy exchanges atoms with O₂ molecules. Edges and peaks count from the Fermi level, and the near atoms' places from the defect, with z rising through the oxide from interface 1 to 2. The barrier runs from the Fermi level to the oxide's conduction edge. The bands' shift fades towards a far electrode because the two are shorted. The barrier's shift follows that of the bands back to the nearer interface, and a positive one raises the electrode's effective work function. A peak is one in the density of Kohn–Sham states on the oxide's atoms near the defect, between −5 and +2.8 eV, and isn't a charge transition level. An orbital of both spins that lay wholly on those atoms would count as two states. The energy of moving this site's O atom elsewhere is the vacancy's formation energy plus that of the O in its new place, in a separate cell with r²SCAN's structure, so the two don't interact. A negative scavenging energy means that the electrode's interior would take it. An O that is added at the interface often takes another's site and pushes that one along it or into the oxide, so its energy depends on this model's structure.", "the_site_in_the_clean_stack_in_r²SCAN": [{"atom": "O132", "bonds_angstrom": ["Hf 2.00", "Hf 2.06", "Ta 2.14"], "bader_charge": -1.36}], "formation_energy_eV": {"HSE06": 4.77, "LAK": 4.86, "r²SCAN": 4.99, "PBEsol": 4.9}, "scavenging_energies_eV": {"between the electrode's inner atoms": {"HSE06": 2.7, "LAK": 2.73, "r²SCAN": 2.68, "PBEsol": 2.8}, "in a vacancy of N that the electrode already has": {"HSE06": 2.29, "LAK": 2.68, "r²SCAN": 2.27, "PBEsol": 2.17}}, "moving_its_O_to_the_nearer_interface_eV": {"HSE06": -1.36, "LAK": -1.37, "r²SCAN": -1.37, "PBEsol": -1.19}, "shift_of_that_barrier_eV": {"HSE06": 0.06, "LAK": 0.06, "r²SCAN": 0.06, "PBEsol": 0.05}, "agreement_of_the_functionals": {"formation_energy": "the same sign in all, with a spread of 0.22 eV, or 5% of its mean size", "shift_of_the_barrier": "the same sign in all, with a spread of 0.01 eV"}, "relaxed_structure": {"r²SCAN": {"bonds_angstrom": {"Hf142": {"O136": 1.94, "O151": 2.0, "N121": 2.02, "O157": 2.06, "O162": 2.16}, "Hf147": {"O137": 2.03, "O153": 2.04, "N121": 2.08, "O167": 2.13, "O156": 2.15, "O162": 2.21}, "Ta129": {"N121": 1.97, "N122": 2.2, "N127": 2.22, "N99": 2.26, "N111": 2.53}}, "distances_across_the_vacancy_angstrom": {"Hf142–Hf147": {"now": 3.18, "clean": 3.22}, "Hf142–Ta129": {"now": 3.65, "clean": 3.7}, "Hf147–Ta129": {"now": 3.59, "clean": 3.72}}, "new_bonds_between_host_atoms_angstrom": {"N111–Ta129": 2.53, "N121–Hf142": 2.02, "N121–Hf147": 2.08}, "broken_bonds_angstrom": {"Ta101–N121": 4.11, "N121–Ta124": 4.22, "N121–Ta125": 3.43}, "largest_move_of_a_host_atom_angstrom": {"within 5 Å": 2.43, "beyond": 0.23}, "near_atoms_angstrom": {"N121": [0.2, 0.0, -0.15], "Hf147": [0.15, 1.57, 1.21], "Hf142": [1.07, -1.46, 0.93], "Ta129": [-0.66, 0.02, -1.93], "O162": [0.62, -0.12, 2.56], "O153": [-1.83, 1.21, 1.56], "O138": [-2.38, -1.82, -0.02], "N127": [-0.36, -2.17, -2.05], "N122": [-1.45, 2.08, -1.9], "O137": [0.75, 3.11, 0.02], "Hf144": [-3.29, 0.05, 0.37], "O157": [-0.2, -2.6, 2.1], "O151": [2.89, -0.93, 1.55], "O136": [1.82, -2.98, -0.02], "O156": [2.11, 1.93, 2.02], "Ta125": [0.55, 2.76, -2.16], "Ta128": [1.92, -2.16, -2.14], "N111": [-3.17, -0.3, -1.9], "O167": [-0.16, 2.94, 2.82], "N99": [-0.99, -0.03, -4.16]}}}, "other_minima_without_the_electronic_search": {"r²SCAN": [{"eV_higher": 1.23}, {"eV_higher": 1.36}]}, "electrons": {"HSE06": {"oxide_edges_nearest_the_defect_in_the_clean_stack_eV": {"valence": -4.72}, "those_edges_as_the_layer_of_defects_shifts_them_eV": {"valence": -4.68, "conduction": 1.0}, "peaks_that_it_adds_in_that_gap": "none found", "bader_electrons_gained_by_the_electrode": 1.27, "bader_charges": {"Hf142": 2.58, "Hf147": 2.68, "Ta129": 1.81}, "their_changes_from_the_clean_stack": {"Hf142": -0.05, "Hf147": -0.04, "Ta129": -0.37}, "spin_on_the_near_atoms_muB": 0.0, "shift_of_the_oxide's_bands_eV_by_distance_from_that_interface": {"5 Å": 0.04, "7 Å": 0.04, "10 Å": 0.03, "12 Å": 0.02, "15 Å": 0.0}}, "LAK": {"oxide_edges_nearest_the_defect_in_the_clean_stack_eV": {"valence": -4.11, "conduction": 0.7}, "those_edges_as_the_layer_of_defects_shifts_them_eV": {"valence": -4.07, "conduction": 0.74}, "peaks_that_it_adds_in_that_gap": "none found", "bader_electrons_gained_by_the_electrode": 1.29, "bader_charges": {"Hf142": 2.59, "Hf147": 2.69, "Ta129": 1.84}, "their_changes_from_the_clean_stack": {"Hf142": -0.04, "Hf147": -0.03, "Ta129": -0.4}, "spin_on_the_near_atoms_muB": 0.0, "shift_of_the_oxide's_bands_eV_by_distance_from_that_interface": {"5 Å": 0.04, "7 Å": 0.04, "10 Å": 0.03, "12 Å": 0.01, "15 Å": 0.0}}, "r²SCAN": {"oxide_edges_nearest_the_defect_in_the_clean_stack_eV": {"valence": -3.93}, "those_edges_as_the_layer_of_defects_shifts_them_eV": {"valence": -3.89, "conduction": 0.69}, "peaks_that_it_adds_in_that_gap": "none found", "bader_electrons_gained_by_the_electrode": 1.25, "bader_charges": {"Hf142": 2.54, "Hf147": 2.64, "Ta129": 1.78}, "their_changes_from_the_clean_stack": {"Hf142": -0.04, "Hf147": -0.04, "Ta129": -0.36}, "spin_on_the_near_atoms_muB": 0.0, "shift_of_the_oxide's_bands_eV_by_distance_from_that_interface": {"5 Å": 0.04, "7 Å": 0.04, "10 Å": 0.03, "12 Å": 0.01, "15 Å": 0.0}}, "PBEsol": {"oxide_edges_nearest_the_defect_in_the_clean_stack_eV": {"valence": -3.5}, "those_edges_as_the_layer_of_defects_shifts_them_eV": {"valence": -3.47, "conduction": 0.5}, "peaks_that_it_adds_in_that_gap": "none found", "bader_electrons_gained_by_the_electrode": 1.2, "bader_charges": {"Hf142": 2.42, "Hf147": 2.52, "Ta129": 1.7}, "their_changes_from_the_clean_stack": {"Hf142": -0.04, "Hf147": -0.04, "Ta129": -0.32}, "spin_on_the_near_atoms_muB": 0.0, "shift_of_the_oxide's_bands_eV_by_distance_from_that_interface": {"5 Å": 0.03, "7 Å": 0.03, "10 Å": 0.02, "12 Å": 0.01, "15 Å": 0.0}}}, "run_times": ["search of the defect's forms with the learned potential PET-MAD, 5 runs (309 to 311 atoms): 234 to 1,185 s each on 16 vCPUs (AMD EPYC).", "relaxation with r²SCAN (310 atoms): 14 s on one H200.", "single point with r²SCAN, 12 runs (309 to 311 atoms): 513 to 3,024 s each on 32 vCPUs (AMD EPYC, Intel Xeon).", "relaxation with r²SCAN, 27 runs (309 to 311 atoms): 322 to 1,261 s each on 32 vCPUs (AMD EPYC, Intel Xeon).", "relaxations with a learned potential, and not DFT, 5 runs (309 to 311 atoms): 15 to 17 s each on one shared H100.", "single point with HSE06, 6 runs (309 to 311 atoms): 318 to 397 s each on one H200.", "single point with LAK, 6 runs (309 to 311 atoms): 2,111 to 7,977 s each on 32 vCPUs (AMD EPYC, Intel Xeon).", "single point with PBEsol, 6 runs (309 to 311 atoms): 1,035 to 2,249 s each on 32 vCPUs (AMD EPYC, Intel Xeon).", "survey of an interstitial's places with the learned potential PET-MAD, 2 runs (311 atoms): 265 to 374 s each on 16 vCPUs (AMD EPYC)."]}